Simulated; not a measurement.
{"material": "amorphous Si₆₆Al₃₄ oxynitride with 11% N", "nominal_atomic_percent": {"Al": 12.43, "N": 6.98, "O": 56.45, "Si": 24.14}, "how_its_cells_were_made": "The learned potential PET-MAD-S 1.6 cooled 6 melts of about 101 atoms (starting temperature 3900 to 4400 K) at 86 to 97 K/ps, with its pressure corrected to DFT's, to 45% of their starting temperature, and then to 300 K in a few ps. VASP, in r²SCAN+rVV10 without spin, then relaxed each glass's atoms and volume at 0 K. Springs kept the hot anions from pairing. So fast a quench leaves more disorder than a real glass has, and the composition may really crystallise or unmix.", "cell": "Number 2 of 6. One cell's values scatter about the glass's.", "atoms_in_the_cell": {"Al": 13, "N": 7, "O": 59, "Si": 25}, "structure": {"method": "A learned potential's quench, last relaxed in r²SCAN+rVV10 by our DFT code.", "cubic_cell_side_angstrom": 11.117, "positions_angstrom": {"Al": [[3.12, 7.5, 10.08], [3.63, 9.95, 3.43], [10.9, 3.76, 0.37], [3.82, 3.54, 4.68], [6.19, 9.0, 2.64], [9.99, 8.69, 0.34], [4.23, 1.7, 7.27], [8.36, 2.08, 10.56], [7.09, 9.29, 0.02], [0.85, 2.84, 3.46], [6.5, 5.21, 3.14], [10.98, 0.82, 1.05], [5.01, 9.98, 5.86]], "N": [[9.24, 3.66, 10.71], [5.05, 3.19, 7.96], [4.01, 4.86, 5.82], [2.5, 0.88, 7.23], [5.07, 3.52, 3.3], [1.64, 0.63, 0.56], [6.12, 5.34, 1.33]], "O": [[7.38, 10.54, 5.49], [4.5, 6.86, 10.86], [7.14, 4.49, 9.17], [5.53, 9.37, 10.41], [3.45, 6.4, 3.59], [0.72, 5.9, 8.43], [5.32, 9.55, 4.11], [7.07, 10.34, 1.59], [3.76, 2.05, 5.52], [7.59, 3.94, 3.65], [8.64, 9.16, 10.56], [0.12, 2.47, 1.78], [3.57, 2.49, 1.1], [3.53, 4.97, 1.36], [6.66, 1.94, 5.04], [11.03, 10.15, 0.43], [4.19, 0.21, 0.19], [9.11, 0.89, 9.58], [1.03, 6.58, 4.35], [3.36, 0.4, 2.69], [2.33, 8.83, 3.58], [10.62, 5.33, 6.26], [2.9, 4.66, 8.41], [5.87, 6.35, 4.31], [8.86, 11.05, 3.38], [6.81, 7.97, 1.23], [6.95, 1.63, 2.46], [9.08, 1.02, 1.01], [0.72, 9.93, 6.81], [3.4, 10.65, 5.17], [1.71, 7.17, 1.78], [9.31, 5.62, 8.58], [9.35, 10.11, 7.7], [4.85, 4.23, 10.36], [2.55, 3.51, 3.35], [2.03, 6.12, 10.52], [5.53, 0.46, 6.79], [8.07, 6.25, 2.47], [3.22, 7.95, 8.46], [11.04, 4.17, 4.01], [6.65, 2.17, 10.18], [0.08, 7.62, 10.84], [5.02, 6.17, 7.84], [8.25, 6.25, 10.84], [2.75, 9.17, 10.94], [10.92, 1.06, 7.72], [1.33, 1.46, 4.55], [1.26, 10.48, 9.25], [0.04, 5.29, 1.12], [9.82, 9.39, 5.24], [9.79, 8.2, 2.02], [0.98, 3.76, 10.17], [8.22, 1.3, 7.13], [10.34, 7.72, 7.27], [9.65, 6.62, 4.31], [4.55, 9.23, 1.82], [3.89, 7.52, 5.87], [5.37, 8.94, 7.2], [7.86, 8.61, 3.7]], "Si": [[7.01, 0.88, 6.17], [9.39, 0.58, 8.06], [8.54, 4.94, 9.83], [8.98, 7.42, 3.12], [5.93, 3.43, 9.45], [4.28, 4.72, 7.51], [8.52, 9.92, 4.51], [3.16, 0.95, 1.2], [2.53, 0.9, 5.49], [1.43, 10.32, 10.82], [4.75, 5.4, 0.36], [6.59, 2.72, 3.61], [3.74, 3.63, 2.19], [1.64, 4.94, 9.33], [10.89, 5.61, 4.69], [4.34, 9.74, 0.28], [2.1, 7.27, 3.35], [7.31, 6.42, 1.0], [7.99, 0.48, 2.1], [4.36, 6.29, 4.92], [0.86, 6.53, 0.6], [1.12, 0.08, 7.79], [10.48, 6.15, 7.63], [10.37, 9.24, 6.78], [4.42, 7.65, 7.43]]}}, "density": {"method": "The volume that VASP's r²SCAN+rVV10 gave after the learned potential's quench.", "known_error": "It was 4% from the measured density (root mean square) in 45 oxide glasses and dense films.", "g_per_cm3": 2.53}, "thermal_conductivity": {"method": "Calculated by the harmonic theory of Allen and Feldman, in r²SCAN+rVV10 without spin, by our plane-wave PAW DFT code. That relaxed the cell's atoms again at its volume, to 0.003 eV/Å, and found its force constants by perturbation theory, at 500 eV and Γ. They were interpolated to 4×4×4 wavevectors, with the long-ranged forces of the Born charges. A mode's diffusivity sums its couplings to the others by the heat flux, and we gave that sum's delta function a Gaussian's standard deviation of 1.5 meV, which is four spacings of the lower half of the modes. The modes have Bose–Einstein statistics, and the structure is frozen at every temperature. Anharmonicity, the long free paths of sound waves, any electrons' heat and a film's interfaces are left out.", "known_error": "It usually reads low, and it failed its check on films. For about 55 bulk oxide glasses at room temperature, it gave a median 0.8 of the measured value, and 0.65 to 1.1 for eight in ten. About a quarter of those were measured as diffusivities, which we multiplied by our own heat capacities. For 19 oxide and nitride films the median was 0.8 too, but that range was 0.5 to 1.6, and it predicted the changes between one laboratory's films no better than assuming none. In–Zn and In–Ga–Zn oxides read 0.45 to 0.75, and no oxide of Hf or Zr could be checked. Other temperatures are nearly unchecked, and the cold values can be much lower still, as Si₃N₄'s was at 100 K.", "at_300_k_w_per_m_k": 0.976, "along_x_y_and_z_at_300_k_w_per_m_k": [0.959, 0.957, 1.01], "by_temperature_w_per_m_k": {"100 K": 0.451, "150 K": 0.649, "200 K": 0.793, "250 K": 0.897, "300 K": 0.976, "400 K": 1.08, "500 K": 1.15, "600 K": 1.19}}, "dielectric_response": {"method": "Perturbation theory in r²SCAN+rVV10 by our DFT code, on a shifted 2×2×2 mesh, with the ions' part from the harmonic modes at Γ. One soft mode can dominate that part in a cell.", "known_error": "These weren't themselves checked against measurements. In 356 oxide cells both constants were a median 2% above those of a method in VASP, whose static constant erred by about 25% against measured oxides. That one was 1.6 to 1.8 times too high for five of nine films with much La or Zr, and only 0.4 to 0.6 of the four highest measured constants, those of Nb₂O₅, SrTa₂O₆, LaLuO₃ and a bismuth borate.", "electronic_dielectric_constant": 2.5, "static_dielectric_constant": 5.22, "mean_born_charges_e": {"Al": 2.67, "N": -2.0, "O": -1.7, "Si": 3.18}}, "run_times": ["r²SCAN+rVV10 relaxation, perturbation theory with a field and Allen–Feldman sums in our DFT code (104 atoms): 509 s on 16 vCPUs (AMD EPYC)."]}